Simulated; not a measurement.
{"formula": "La8Ge5Bi", "space_group": "I-4", "property": "plasma frequency and Fermi velocity", "method": {"name": "r²SCAN", "program": "The DFT code and BoltzTraP2 26.3.1", "known_error": "In our tests on 28 metals, its plasma frequencies missed the measured ones by 13% in the median and were mostly too high, most of all in the magnets Fe and FeSn, at 1.7 and 2.6 times the measured."}, "notes": ["BoltzTraP2 interpolated the bands from 186 irreducible k-points. The sums over the Fermi surface are at 300 K, without spin–orbit coupling. The plasma frequency is Drude's, unscreened. All electrons are taken to have one mean free path λ, which isn't calculated. Correlations that make electrons heavier are left out."], "structure": {"cell": {"a": 9.5, "c": 9.442}, "sites": [["La", "8g", 0.0647, 0.3118, 0.9359], ["La", "8g", 0.0687, 0.1703, 0.3131], ["Ge", "2a", 0, 0, 0], ["Ge", "8g", 0.1268, 0.2497, 0.624], ["Bi", "2c", 0, 0.5, 0.25]], "relaxed_in": "r²SCAN", "starting_structure": "a calculated one from the Alexandria database"}, "values": {"plasma_frequency_eV": 1.31, "rms_fermi_velocity_1e5_m_per_s": 1.79, "resistivity_times_mean_free_path_1e-16_ohm_m2": 57.4, "lowest_plasma_frequency_eV": 0.9, "highest_plasma_frequency_eV": 1.89, "resistivity_times_mean_free_path_along_best_axis_1e-16_ohm_m2": 30.4, "resistivity_times_mean_free_path_along_worst_axis_1e-16_ohm_m2": 103}, "ground_state": {"method": "r²SCAN", "program": "dft", "energy_above_hull_meV_per_atom": 11, "magnetic_order": "none"}, "notes_on_the_results": {"notes": ["The plasma frequency is 0.90 eV in the ab plane and 1.89 along c, with a root mean square of 1.31. On their own k-mesh, these sums have 0.62 states per eV and atom at the Fermi level.", "The resistivity times λ is 103 × 10⁻¹⁶ Ω m² in the ab plane and 30.4 along c, with a harmonic mean of 57.4."]}, "run_times": {"this_property": ["r²SCAN single point with band energies, 5 runs (14 atoms, 108 k-points): from 20 s (bands at 32 k-points) to 97 s (bands at 320 k-points) on 16 vCPUs (AMD EPYC), summing to 5.0 min.", "BoltzTraP2, band interpolation and Boltzmann transport, 3 runs (14 atoms, 9 bands): from 2 s (75 irreducible k-points) to 3 s (186 irreducible k-points) on 4 vCPUs (AMD EPYC), summing to 8 s.", "Together these used 80 vCPU-minutes."]}}